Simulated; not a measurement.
{"formula": "Sc6SnS3", "space_group": "P2_1/m", "property": "relaxed structure and formation energy", "method": {"name": "r²SCAN", "program": "dft", "known_error": "On compounds other than oxides and halides in our tests, it missed measured formation enthalpies by 0.06 eV per atom and volumes by 1.6% on average. Its competing phases and elements may have used any of our builds. Put on one zero, their energies agreed within 0.13 meV per atom in nine of ten, but about one magnetic run in fifty ended in another state."}, "notes": ["DFT took every step of the relaxation. No distortion of lower symmetry was looked for, except any that an order of spins or orbitals brings, so the crystal may be unstable against one.", "The values with spin–orbit coupling rest on a further run, with no atom moved and the spins started along c. All the others leave it out.", "The hull is built from a list of measured and predicted phases of these elements, in the same method. Most of those were relaxed by a learned potential and then loosely by DFT, which in a few left the potential's cell as it was.", "In our tests the cohesive energies of 22 transition metals missed by 0.4 eV per atom on average, and a compound carries its elements' errors in proportion.", "The states at the Fermi level are averaged over about 0.1 eV.", "A label such as Sc1 counts that element's sites, in the structure's order.", "The formation energy is relative to hcp Sc (ferromagnetic in r²SCAN, unlike the real metal; the moments lower that metal by about 40 meV per Sc atom), grey Sn and orthorhombic S₈.", "Our list of phases has no other structure of this formula, so none was compared."], "caution": "Some of these results are doubtful; see the notes after them.", "values": {"formation_energy_eV_per_atom": -1.385, "energy_above_hull_meV_per_atom": 92, "cohesive_energy_eV_per_atom": 5.01, "band_gap_eV": 0.0, "states_at_fermi_level_per_eV_per_atom": 0.51, "unenhanced_sommerfeld_coefficient_mJ_per_K2_per_mol_of_atoms": 1.21, "density_g_per_cm3": 3.92, "volume_Å3_per_atom": 20.51, "magnetic_order": "antiferromagnetic", "kind_of_order_is_decided_in_this_method": false, "net_moment_μB_per_formula_unit": 0.0, "formation_energy_with_spin_orbit_eV_per_atom": -1.386, "band_gap_with_spin_orbit_eV": 0.0, "states_at_fermi_level_with_spin_orbit_per_eV_per_atom": 0.51, "dimensions_of_bonding": 3, "is_polar": false, "nearest_neighbours_Å": {"Sc–S": 2.49, "Sc–Sn": 2.96}, "neighbours": {"Sc1": "4 S (2 at 2.55, 1 at 2.61 and 1 at 2.63 Å) and 7 Sc (1 at 3.06 and 6 at 3.47 to 3.55 Å)", "Sc2": "3 S (2 at 2.55 and 1 at 2.57 Å), 2 Sn at 3.09 Å and 10 Sc at 3.15 to 3.67 Å", "Sc3": "2 S at 2.49 Å (91° apart), 1 Sn at 2.96 Å and 10 Sc at 3.06 to 3.61 Å", "Sc4": "3 S (2 at 2.50 and 1 at 2.51 Å), 2 Sn at 3.05 Å and 10 Sc at 3.15 to 3.60 Å", "Sc5": "2 S at 2.60 Å (86° apart), 3 Sn (1 at 2.99 and 2 at 3.15 Å) and 7 Sc at 3.26 to 3.71 Å", "Sc6": "4 S (1 at 2.50, 2 at 2.55 and 1 at 2.59 Å) and 11 Sc at 3.54 to 3.67 Å", "Sn": "8 Sc at 2.96 to 3.15 Å and 2 Sn at 3.55 Å", "S1 and S3": "6 Sc at 2.55 to 2.63 Å [SSc₆ octahedron, angles 85 to 101°]", "S2": "6 Sc (2 at 2.49, 3 at 2.50 and 1 at 2.51 Å) [SSc₆ octahedron, angles 86 to 93°]"}, "lowest_mixture_of_other_formulas": [{"formula": "ScS", "space_group": "P6_3/mmc", "share_of_atoms": 0.6, "formation_energy_eV_per_atom": -2.123, "structure_is_by_analogy": true}, {"formula": "Sc3Sn", "space_group": "P6_3/mmc", "share_of_atoms": 0.4, "formation_energy_eV_per_atom": -0.509, "structure_is_from": "the Materials Project"}], "energy_above_that_mixture_meV_per_atom": 92, "lower_form_from_a_second_start": {"space_group": "P2_1/m", "cell": {"a": 10.74, "b": 3.626, "c": 10.924, "beta": 106.73}, "sites": [["Sc", "2e", 0.0007, 0.25, 0.1376], ["Sc", "2e", 0.2134, 0.25, 0.7562], ["Sc", "2e", 0.2957, 0.25, 0.2513], ["Sc", "2e", 0.4182, 0.25, 0.585], ["Sc", "2e", 0.6515, 0.25, 0.9715], ["Sc", "2e", 0.8815, 0.25, 0.5655], ["Sn", "2e", 0.5528, 0.25, 0.1938], ["S", "2e", 0.1612, 0.25, 0.9858], ["S", "2e", 0.6507, 0.25, 0.5794], ["S", "2e", 0.9463, 0.25, 0.3517]]}}, "structure": {"cell": {"a": 10.586, "b": 3.554, "c": 11.218, "beta": 103.59}, "sites": [["Sc", "2e", 0.0241, 0.25, 0.1378], ["Sc", "2e", 0.203, 0.25, 0.7472], ["Sc", "2e", 0.3115, 0.25, 0.2728], ["Sc", "2e", 0.4167, 0.25, 0.5933], ["Sc", "2e", 0.6776, 0.25, 0.9683], ["Sc", "2e", 0.876, 0.25, 0.5477], ["Sn", "2e", 0.5515, 0.25, 0.1809], ["S", "2e", 0.142, 0.25, 0.9562], ["S", "2e", 0.6459, 0.25, 0.5671], ["S", "2e", 0.9618, 0.25, 0.3495]], "relaxed_in": "r²SCAN", "before_relaxation": {"source": "a calculated one from the Alexandria database", "space_group": "P2_1/m", "cell": {"a": 10.619, "b": 3.55, "c": 11.242, "beta": 103.86}, "sites": [["Sc", "2e", 0.0239, 0.25, 0.1374], ["Sc", "2e", 0.202, 0.25, 0.7488], ["Sc", "2e", 0.3112, 0.25, 0.2734], ["Sc", "2e", 0.4189, 0.25, 0.5941], ["Sc", "2e", 0.6796, 0.25, 0.9679], ["Sc", "2e", 0.8758, 0.25, 0.5448], ["Sn", "2e", 0.5511, 0.25, 0.1792], ["S", "2e", 0.1418, 0.25, 0.9575], ["S", "2e", 0.6471, 0.25, 0.5664], ["S", "2e", 0.9637, 0.25, 0.3492]]}}, "notes_on_the_results": {"notes": ["Through its 2 to 4 S, each Sc shares edges with 1 to 5 Sc, and corners with 8 to 14 Sc (Sc–S–Sc 86 to 178°). That count leaves out Sn.", "Started from a learned potential's guess instead, DFT relaxes the crystal into another form, with space group P2_1/m and 20.37 Å³ per atom, which is 3 meV per atom lower. That form is antiferromagnetic, with moments of up to 0.34 μB within atomic spheres.", "Neighbours in that form: Sc1 has 4 S (1 at 2.57, 2 at 2.60 and 1 at 2.71 Å) and 10 Sc at 3.05 to 3.67 Å. Sc2 has 3 S (2 at 2.54 and 1 at 2.72 Å), 2 Sn at 3.02 Å and 8 Sc at 3.27 to 3.63 Å. Sc3 has 3 S (2 at 2.53 and 1 at 2.84 Å, the nearest two 91° apart), 1 Sn at 3.00 Å and 10 Sc at 3.05 to 3.63 Å. Sc4 has 3 S (2 at 2.51 and 1 at 2.52 Å), 2 Sn at 2.96 Å and 10 Sc at 3.27 to 3.65 Å. Sc5 has 2 S at 2.65 Å (86° apart), 3 Sn (1 at 2.92 and 2 at 3.01 Å) and 7 Sc at 3.21 to 3.67 Å. Sc6 has 4 S (1 at 2.53, 2 at 2.56 and 1 at 2.62 Å) and 13 Sc at 3.57 to 3.82 Å. Sn has 8 Sc at 2.92 to 3.02 Å. S1 has 7 Sc at 2.60 to 2.84 Å. S2 has 6 Sc (2 at 2.51, 1 at 2.52 and 3 at 2.53 Å) [SSc₆ octahedron, angles 86 to 93°]. S3 has 6 Sc at 2.54 to 2.62 Å [SSc₆ octahedron, angles 83 to 96°]. The shortest Sn–Sn distance is 3.63 Å.", "The other values and the later notes are of the crystal, and not of that form.", "The magnetic order is undecided, since the lowest states are too close to rank with confidence. DFT often gives a metal weak moments that the real one lacks, so this one's may not be real."]}, "run_times": {"relaxation_and_ground_state": ["The learned potential PET-MAD, first guess at the structure, which DFT may not use (20 atoms): 10 s on 4 vCPUs (AMD EPYC).", "r²SCAN single point, 2 runs (20 atoms, spin-polarised): 55 s (30 k-points) and 64 s (24 k-points) on 4 vCPUs (Intel Xeon).", "r²SCAN single point, 74 runs: from 15 s (20 atoms, 108 k-points, spin-polarised, light settings) to 14 min (40 atoms, 54 k-points, spin-polarised, light settings) on 16 vCPUs, summing to 2.6 h.", "r²SCAN relaxation, 4 runs (spin-polarised): from 33 s (20 atoms, 96 k-points, 4 steps) to 3.5 min (40 atoms, 45 k-points, 5 steps) on 16 vCPUs, summing to 6.7 min.", "r²SCAN single point with band energies (40 atoms, 112 k-points, bands at 104 k-points, spin-polarised): 2.4 min on 16 vCPUs (AMD EPYC).", "r²SCAN single point with density of states (40 atoms, 30 k-points, 240-point k-mesh for the density of states, spin-polarised): 1.7 min on 16 vCPUs (Intel Xeon).", "r²SCAN+SOC single point with density of states (40 atoms, 30 k-points, 240-point k-mesh for the density of states): 8.9 min on 16 vCPUs (Intel Xeon).", "Together these used 47 vCPU-hours."]}}